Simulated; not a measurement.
{"formula": "LaBiS3", "space_group": "P2_1/m", "property": "infrared spectrum", "method": {"name": "r²SCAN+rVV10, from the harmonic vibrations at Γ and the Born charges, with the response to a field in r²SCAN", "program": "dft", "known_error": "In our tests of r²SCAN on 200 measured infrared and Raman lines of 41 crystals, half of the frequencies were within 1.6% and nine in ten within 7%, soft ones worst, but no intensity was compared with a measurement."}, "notes": ["By symmetry, the optical modes are 10Ag + 5Bg, seen in Raman spectra alone; and 4Au + 8Bu, seen in infrared spectra alone.", "Only a few kinds of bond are examined in naming a mode's motion, so it may also stretch others.", "The lines are at their harmonic, transverse frequencies. Stability away from Γ wasn't calculated. Intensities are areas, averaged over directions and for a mole of the formula as it's written. A relative one has the largest as 100, and is null where symmetry forbids the line. Brackets give the direction of the field that is absorbed. Only the main shares of the kinetic energy are given.", "The values leave out spin–orbit coupling.", "The remaining notes are on the crystal's structure and ground state.", "Without spin–orbit coupling, the gap in r²SCAN+rVV10 of a compound of Pb, Bi or Po can be far wider than the real one, as it is in PbTe and Bi₂Te₃.", "With spin–orbit coupling a gap in r²SCAN+rVV10 is usually too narrow, so it needn't be nearer the real one than the gap without."], "caution": "Some of these results are doubtful; see the notes after them.", "values": {"infrared_active_lines": 12, "strongest_line_cm-1": 127, "its_intensity_km_per_mol": 983, "total_intensity_km_per_mol": 3902, "highest_polar_longitudinal_frequency_cm-1": 349, "lines": [{"frequency_cm-1": 42, "symmetry": "Bg", "relative_intensity": null, "raman_active": true, "kinetic_energy": "Bi 99%"}, {"frequency_cm-1": 47, "symmetry": "Ag", "relative_intensity": null, "raman_active": true, "kinetic_energy": "Bi 70%, La 21%"}, {"frequency_cm-1": 50, "symmetry": "Au (∥ b)", "relative_intensity": 13, "raman_active": false, "kinetic_energy": "Bi 51%, La 38%"}, {"frequency_cm-1": 68, "symmetry": "Ag", "relative_intensity": null, "raman_active": true, "kinetic_energy": "Bi 56%, La 40%"}, {"frequency_cm-1": 75, "symmetry": "Bg", "relative_intensity": null, "raman_active": true, "kinetic_energy": "La 88%"}, {"frequency_cm-1": 99, "symmetry": "Bu (⊥ b)", "relative_intensity": 15, "raman_active": false, "kinetic_energy": "Bi 46%, La 44%"}, {"frequency_cm-1": 111, "symmetry": "Bu (⊥ b)", "relative_intensity": 8, "raman_active": false, "kinetic_energy": "La 37%, Bi 33%, S 30%"}, {"frequency_cm-1": 122, "symmetry": "Ag", "relative_intensity": null, "raman_active": true, "kinetic_energy": "La 44%, Bi 37%, S 19%"}, {"frequency_cm-1": 127, "symmetry": "Au (∥ b)", "relative_intensity": 100, "raman_active": false, "kinetic_energy": "S 87%", "motion": "stretches La–S and Bi–S"}, {"frequency_cm-1": 139, "symmetry": "Ag", "relative_intensity": null, "raman_active": true, "kinetic_energy": "La 68%, S 23%"}, {"frequency_cm-1": 143, "symmetry": "Bu (⊥ b)", "relative_intensity": 99, "raman_active": false, "kinetic_energy": "S 75%, La 17%", "motion": "stretches La–S and Bi–S"}, {"frequency_cm-1": 156, "symmetry": "Ag", "relative_intensity": null, "raman_active": true, "kinetic_energy": "S 60%, La 23%, Bi 18%", "motion": "stretches Bi–S"}, {"frequency_cm-1": 167, "symmetry": "Bu (⊥ b)", "relative_intensity": 34, "raman_active": false, "kinetic_energy": "S 73%, La 26%", "motion": "stretches La–S"}, {"frequency_cm-1": 174, "symmetry": "Bg", "relative_intensity": null, "raman_active": true, "kinetic_energy": "S 97%", "motion": "stretches Bi–S and La–S"}, {"frequency_cm-1": 186, "symmetry": "Ag", "relative_intensity": null, "raman_active": true, "kinetic_energy": "S 97%", "motion": "stretches La–S and Bi–S"}, {"frequency_cm-1": 186, "symmetry": "Au (∥ b)", "relative_intensity": 34, "raman_active": false, "kinetic_energy": "S 81%, La 19%", "motion": "stretches La–S"}, {"frequency_cm-1": 196, "symmetry": "Bu (⊥ b)", "relative_intensity": 61, "raman_active": false, "kinetic_energy": "S 74%, Bi 18%", "motion": "stretches Bi–S"}, {"frequency_cm-1": 202, "symmetry": "Bg", "relative_intensity": null, "raman_active": true, "kinetic_energy": "S 91%", "motion": "stretches La–S"}, {"frequency_cm-1": 204, "symmetry": "Ag", "relative_intensity": null, "raman_active": true, "kinetic_energy": "S 98%", "motion": "stretches La–S"}, {"frequency_cm-1": 208, "symmetry": "Bu (⊥ b)", "relative_intensity": 0, "raman_active": false, "kinetic_energy": "S 97%", "motion": "stretches La–S"}, {"frequency_cm-1": 215, "symmetry": "Ag", "relative_intensity": null, "raman_active": true, "kinetic_energy": "S 96%", "motion": "stretches La–S"}, {"frequency_cm-1": 219, "symmetry": "Au (∥ b)", "relative_intensity": 0, "raman_active": false, "kinetic_energy": "S 99%", "motion": "stretches Bi–S and La–S"}, {"frequency_cm-1": 235, "symmetry": "Bg", "relative_intensity": null, "raman_active": true, "kinetic_energy": "S 99%", "motion": "stretches Bi–S and La–S"}, {"frequency_cm-1": 249, "symmetry": "Ag", "relative_intensity": null, "raman_active": true, "kinetic_energy": "S 97%", "motion": "stretches Bi–S and La–S"}, {"frequency_cm-1": 256, "symmetry": "Bu (⊥ b)", "relative_intensity": 3, "raman_active": false, "kinetic_energy": "S 98%", "motion": "stretches Bi–S and La–S"}, {"frequency_cm-1": 306, "symmetry": "Ag", "relative_intensity": null, "raman_active": true, "kinetic_energy": "S 98%", "motion": "stretches Bi–S and La–S"}, {"frequency_cm-1": 307, "symmetry": "Bu (⊥ b)", "relative_intensity": 29, "raman_active": false, "kinetic_energy": "S 98%", "motion": "stretches La–S and Bi–S"}]}, "structure": {"cell": {"a": 7.97, "b": 4.048, "c": 8.064, "beta": 93.27}, "sites": [["La", "2e", 0.1256, 0.25, 0.2798], ["Bi", "2e", 0.6529, 0.25, 0.1694], ["S", "2e", 0.1205, 0.25, 0.8942], ["S", "2e", 0.6108, 0.25, 0.8223], ["S", "2e", 0.8198, 0.25, 0.4729]], "relaxed_in": "r²SCAN+rVV10", "starting_structure": "a calculated one from the Alexandria database"}, "ground_state": {"method": "r²SCAN+rVV10", "program": "dft", "energy_above_hull_meV_per_atom": 45, "magnetic_order": "none"}, "notes_on_the_results": {"notes": ["The second strongest line, at 143 cm⁻¹, is 99% as strong as the strongest, so a small error could make them change places.", "The Born charges, as means over directions and each element's atoms, are 4.40 for La, 5.11 for Bi and −3.17 for S. A line's dipole needn't follow from the mean Born charges, since their principal values run from 3.02 to 6.37 for Bi and from −5.03 to −1.74 for S.", "The remaining notes are on the crystal's structure and ground state.", "The crystal lies 45 meV per atom above another structure of this formula, one built by analogy with a form of LaTmS₃, in space group P2_1/m too but with its atoms arranged differently."]}, "run_times": {"this_property": ["r²SCAN+rVV10 finite-difference Γ-point phonons with their ground state (10 atoms, 72 k-points): 2.4 min on 16 vCPUs (Intel Xeon).", "r²SCAN DFPT permittivity and Born charges with their ground state (10 atoms, 72 k-points, further k-points of its own for the field's response): 31 s on 16 vCPUs (AMD EPYC).", "Together these used 46 vCPU-minutes."]}}